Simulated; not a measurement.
{"formula": "Na2S", "space_group": "Fm-3m", "property": "point defect", "of": {"defect": "P on S's site"}, "method": {"name": "HSE06 supercell at one k-point, with the atoms held where r²SCAN left them after a search in PBEsol, and corrected for its size", "program": "VASP 6.6.1, with our DFT code for the band gap and the permittivities, and pydefect 0.10.1 for the correction"}, "notes": ["Each charge's spin was chosen at a k-point that splits degenerate levels, and in PBEsol unless another came close there, so a higher one may be the true one. Only the nearest neighbours are listed, so longer bonds may be left out.", "The remaining notes are on the crystal's structure and ground state.", "The gap in r²SCAN is typically 20 to 30% too narrow, by our tests."], "caution": "Some of these results are doubtful; see the notes after them.", "values": {"host_band_gap_eV": 3.53, "stable_charges": [2, 1, 0, -1], "transition_levels": [{"charges": "+2/+1", "above_valence_band_eV": 0.52, "below_conduction_band_eV": 3.01}, {"charges": "+1/0", "above_valence_band_eV": 0.75, "below_conduction_band_eV": 2.77}, {"charges": "0/-1", "above_valence_band_eV": 2.19, "below_conduction_band_eV": 1.34}]}, "structure": {"cell": {"a": 6.509}, "sites": [["Na", "8c", 0.25, 0.25, 0.25], ["S", "4a", 0, 0, 0]], "relaxed_in": "r²SCAN", "starting_structure": "a measured one from the Crystallography Open Database"}, "ground_state": {"method": "r²SCAN", "program": "our DFT code", "energy_above_hull_meV_per_atom": 0, "magnetic_order": "none"}, "notes_on_the_results": {"notes": ["Charges from +3 to −1 were calculated, in a supercell of 48 atoms whose images lie 11.3 Å apart. There, at one mean-value k-point, away from Γ, VASP relaxed 18 defect structures with PBEsol, and then, with r²SCAN, the best at each charge that the defect held. A relaxation stops, often at its first step in the second functional, once it is predicted to gain under 4 meV more in the first or 8 meV in the second, and that gain is counted. One that runs out of steps may have up to 50 meV left. The size correction (after Kumagai and Oba) uses a static permittivity of 6.2.", "VASP then ran HSE06 on four of the defect's structures and on the perfect cell, with the atoms held. Those are the states that were stable in r²SCAN or might become so, and the hybrid hasn't tested any other charge. The valence-band top is the perfect cell's highest level, moved by r²SCAN's step from its k-point to the true top, and the gap of 3.5 eV is HSE06's by our DFT code.", "As the Fermi level rises through the gap, the defect's charge goes from +2 to +1, then 0, then −1. (+2/+1) lies 0.52 eV above the valence-band top and 3.01 eV below the conduction-band bottom. (+1/0) lies 0.75 eV above the valence-band top and 2.77 eV below the conduction-band bottom. (0/−1) lies 2.19 eV above the valence-band top and 1.34 eV below the conduction-band bottom.", "Counting from the valence-band top, the study from r²SCAN's energies, in the same gap, has (+2/+1) at 0.24 eV; (+1/0) at 0.81 eV; (0/−1) at 2.21 eV.", "At a charge of −1, it has 8 Na at 2.79 Å, where S had 8 Na at 2.82 Å. At a charge of 0, with one unpaired electron and 82% of the atoms' spin on one P, it has 8 Na at 2.88 Å, where S had 8 Na at 2.82 Å. At a charge of +1, with two unpaired electrons and 79% of the atoms' spin on one P, it has 8 Na at 2.99 Å, where S had 8 Na at 2.82 Å. At a charge of +2, with one unpaired electron and 70% of the atoms' spin on one P, it has 1 S at 2.15 Å and 2 Na at 2.67 Å, where S had 8 Na at 2.82 Å (of which 6 Na are now 3.14 to 4.25 Å away), and lies 1.2 Å off the site, and one S atom has moved 1.2 Å towards the defect's site.", "The charge +1 is stable by only 0.11 eV, which is within this method's error, so it may not be stable at all. In the study in r²SCAN, the last hole at a charge of +2 is bound hardly more deeply, if at all, than one that traps itself in the perfect crystal, which gains 0.32 eV with its self-interaction avoided. So it may belong or pass to the host, and that charge may not be stable. HSE06 often makes so wide a gap too narrow, by a few tenths of an eV or, in the widest, by over 2 eV, so levels may lie further from one edge or both than is given, and one just inside the true gap may be missed.", "The remaining notes are on the crystal's structure and ground state.", "Learned potentials relaxed some other structures of this formula and put them higher, and DFT didn't calculate them, so one may still be lower."], "on_the_method": {"known_error": "Only two deep acceptors' levels were checked, which were 0.06 and 0.13 eV deeper than measured."}}, "run_times": {"this_property": ["Our DFT code, r²SCAN single point (3 atoms, 5×5×5 k-mesh): 5 s on 4 vCPUs (AMD EPYC).", "Our DFT code, HSE06 single point with band energies (3 atoms, 4×4×4 k-mesh, bands at 1 k-point): 8 s on 16 vCPUs (AMD EPYC).", "Our DFT code, r²SCAN single point with band energies (3 atoms, 7×7×7 k-mesh, bands at 4 k-points): 5 s on 4 vCPUs (AMD EPYC).", "Our DFT code, r²SCAN DFPT Γ-point phonons, permittivity and Born charges with their ground state (3 atoms, 5×5×5 k-mesh, further k-points of its own for the field's response): 16 s on 4 vCPUs (Intel Xeon).", "pydefect, finite-size charge corrections, 22 runs: 2 to 4 s each on 4 vCPUs, summing to 59 s.", "Its runs, timed or not, include those on the perfect crystal, and the semilocal search for the defect's structures."]}}